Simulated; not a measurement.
{"formula": "Pd13B2", "space_group": "P-1", "property": "surface energy and work function", "of": {"face": "(1 0 3)", "termination": "Pd13B2, with Pd13B2 at 2.05 Å beneath it as cut"}, "method": {"name": "r²SCAN on a slab", "program": "dft", "known_error": "In our r²SCAN tests, work functions were 0.2 eV too low on average and up to 0.7 (37 faces of 16 crystals), and five elements' mean surface energies within 21% of measurement; compounds' are untested."}, "notes": ["The surface stress is rough: in our test on one face of a metal, it went from 0.8 to 1.9 N/m with the mesh and the thickness.", "The cut breaks 50.5 Pd–Pd (2.78 to 2.99 Å) and 3.9 Pd–B (2.02 to 2.17 Å) bonds per nm², for the two new faces together.", "The slab is bare and stoichiometric. A learned potential (PET-OMat) chose its cut and starting positions, from which r²SCAN relaxed it. A reconstruction may have been missed, and no other thickness was tried."], "values": {"surface_energy_J_per_m2": 1.59, "work_function_eV": 5.07, "tensile_surface_stress_averaged_over_directions_N_per_m": 2.0, "outer_atoms_move_out_from_slab_middle_A": {"B": 0.04, "Pd": {"least": -0.11, "greatest": 0.04}}}, "structure": {"cell": {"a": 4.899, "b": 6.305, "c": 7.59, "alpha": 65.55, "beta": 88.75, "gamma": 82.6}, "sites": [["Pd", "1a", 0, 0, 0], ["Pd", "2i", 0.0696, 0.5317, 0.3069], ["Pd", "2i", 0.1643, 0.0718, 0.6142], ["Pd", "2i", 0.2317, 0.6108, 0.9256], ["Pd", "2i", 0.3087, 0.1641, 0.2257], ["Pd", "2i", 0.3927, 0.6852, 0.5504], ["Pd", "2i", 0.4582, 0.2343, 0.8492], ["B", "2i", 0.2005, 0.8368, 0.286]], "relaxed_in": "r²SCAN", "starting_structure": "a calculated one from the Alexandria database", "slab": {"atoms": 90, "thickness_A": 12.3, "surface_cell": {"a": 6.31, "b": 16.39, "gamma": 85.6}}}, "ground_state": {"method": "r²SCAN", "program": "dft", "energy_above_hull_meV_per_atom": 18, "magnetic_order": "none"}, "run_times": {"this_property": ["The learned potential PET-OMat, first guess at the structure, which DFT may not use (15 atoms): 9 s on 4 vCPUs (Intel Xeon).", "The learned potential PET-OMat, screening and relaxations of candidate slabs, 5 runs: from 45 s (at most 112 atoms, 1 face) to 5.0 min (at most 112 atoms, 15 faces) on 16 vCPUs (AMD EPYC), summing to 11 min.", "r²SCAN relaxation in a fixed cell, 3 runs (90 atoms, cell with vacuum): from 2.4 min (20 k-points, 4 steps) to 3.8 min (18 k-points, 5 steps) on 16 vCPUs (AMD EPYC), summing to 9.5 min.", "r²SCAN single point, 2 runs (90 atoms, cell with vacuum): 7 s (30 k-points) and 8 s (36 k-points) on one H100 GPU.", "r²SCAN single point, 3 runs: from 53 s (15 atoms, 1,152 k-points) to 3.1 min (90 atoms, 35 k-points, cell with vacuum) on 16 vCPUs (AMD EPYC), summing to 6.2 min.", "r²SCAN single point (15 atoms, 990 k-points): 4.5 min on 4 vCPUs (Intel Xeon 6975P-C).", "Together these used 7.4 vCPU-hours and 15 s of an H100.", "These runs were for 3 cuts of its faces together."]}}